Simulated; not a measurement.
{"formula": "ZrB12", "space_group": "Fm-3m", "property": "the elastic constants, and the bulk, shear and Young's moduli", "method": {"name": "small strains, starting from the crystal as relaxed in LAK", "program": "VASP 6.6.1", "run_in": "LAK", "as_run": ["VASP strained the relaxed crystal, in LAK."], "in_general": "The cell is strained slightly along each independent direction, its atoms are relaxed, and the elastic constants are read from the stresses, in the ground state's own method and magnetic order. The moduli are Hill's means for a dense polycrystal at 0 K. They say how a perfect crystal gives at first, and nothing of when it yields or breaks. Our DFT code, VASP or ABINIT gives the forces and stresses, and our own scripts fit the constants to them. Outside our DFT code they also relax the atoms, and they correct VASP's stress for its cutoff."}, "notes": ["VASP strained the relaxed crystal, in LAK."], "values": {"bulk_modulus_in_GPa": 240, "shear_modulus_in_GPa": 226, "Young's_modulus_in_GPa": 517}, "structure": {"cell": {"a": 7.413}, "sites": [["Zr", "4a", 0, 0, 0], ["B", "48i", 0.5, 0.1696, 0.1696]], "relaxed_in": "LAK", "starting_structure": "a measured one from the Crystallography Open Database"}, "notes_on_the_results": {"notes": ["Elastic constants in GPa (atoms relaxed under strains of about 2%): C₁₁ = 465, C₁₂ = 127, C₄₄ = 276.", "A polycrystal, by Hill's mean: bulk modulus 240 GPa, shear modulus 226 GPa, Young's modulus 517 GPa, Poisson's ratio 0.14."]}, "run_times": {"this_calculation": ["The learned potential PET-OMat, finite-difference Hessian to precondition DFT's relaxation, 2 runs (13 atoms): 10 to 13 s each on 4 vCPUs (AMD EPYC).", "VASP, LAK relaxation in a fixed cell for the elastic constants, 2 runs (13 atoms, 11×11×11 k-mesh, 3 steps): 6.9 to 7.2 min each on 16 vCPUs (AMD EPYC).", "Together these used 3.8 vCPU-hours."]}}